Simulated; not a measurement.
{"material": "amorphous SiO₂/largely crystalline HfO₂ with an oxide layer of 75% La and 25% P", "family": "dipole layers between amorphous silica and largely crystalline hafnia", "design": {"dopant": "La", "codopant": "P", "share": 25}, "added_cations_1e14_per_cm2": {"La": 5.44, "P": 1.81}, "method": "Learned potentials made this structure. NEP89 quenched the two films, and PET-MAD relaxed them, and then, with every mass set to 25 u, melted the middle of the stack at 5000 K, held it at 3200 K for 4.5 ps, cooled it to 1400 K in 9 ps and then to 100 K, and relaxed it. r²SCAN at 500 eV (PAW, Γ point, dipole correction) then relaxed it for up to 12 steps, towards 0.12 eV/Å. Atoms tagged 0 stayed where the potentials put them, and those tagged 2 moved as one body. The undoped stacks' and crystalline oxides' values were calculated beforehand in the DFT code, with the same PAW files. A threshold shift is the vacuum step of a blank, which is the same stack with a layer of HfO₂, less this stack's. In trials with P alone, no chain of bonds joined the silica to the hafnia in 3 of 16 cells. The shift of such a cell is that of two separate faces with the oxide between them, and not of a bonded gate stack.", "check_against_measurements": "This method missed its check: for six elements, differences between mean shifts were 0.32 V off, where 0.25 was allowed and predicting no change gives 0.44. That supports a large change's direction, and not its size. The other quantities are unchecked. No measured shift was compared for P.", "limits": "There is no silicon channel, gate metal or fixed charge, and the layer was put at the interface by hand. The potentials have no explicit long-range electrostatics. PET-MAD's energies favour large dipoles more than r²SCAN's do, so it probably exaggerates differences between layers. The slab's free faces can set its gap. The melt's height is fixed by an assumed volume for each oxide, which the added thickness mostly repeats.", "note": "This is one small glass. Its step scatters from glass to glass by 0.6 to 1.2 V, depending on the layer, so only the mean of many is a prediction. A state's shares are as the DFT code divides it among the atoms, and another division would give other shares.", "zero_of_the_shifts": "The blank only adds HfO₂ to HfO₂, which should shift nothing, yet its vacuum step lies 0.26 ± 0.05 V from that of the stack with no layer, for an unknown cause. So the zero of these shifts is unsure by about that much, and those from the blank were mostly more negative than the measured ones.", "threshold_shift_of_all_cells_V": {"mean": -0.515, "standard_error": 0.074, "cells": 128, "mean_from_the_stack_with_no_layer": -0.25}, "r2SCAN": {"vacuum_step_hafnia_less_silica_eV": -1.055, "slab_gap_eV": 4.24, "highest_filled_state_shares": {"O": 0.95, "Si": 0.03, "Hf": 0.0, "P": 0.0, "La": 0.02}, "lowest_empty_state_shares": {"O": 0.35, "Si": 0.0, "Hf": 0.51, "P": 0.0, "La": 0.13}, "threshold_shift_V": 0.601, "largest_force_left_eV_per_angstrom": 0.067, "dopants": {"La": {"effective_coordination_number": 4.93, "oxygen_bond_angstrom": 2.433, "share_of_its_oxygens_on_Si": 0.33, "share_of_its_oxygens_on_Hf": 0.5}, "P": {"effective_coordination_number": 3.95, "oxygen_bond_angstrom": 1.547, "share_of_its_oxygens_on_Si": 0.12, "share_of_its_oxygens_on_Hf": 0.5}}, "Si_O_Si_bridges": 44, "oxygens_on_one_Si": 8, "O_O_bonds": 0}, "structure_from_the_learned_potentials": {"cell_angstrom": [10.5, 10.5, 30.0], "elements": "O O Si Si Si O O O Si O O Si O O Si O Si O Si Si O O O O O Si O Si O O O O Si O Si Si O O Si O O O O Si O O O O O O Si O O Si O O O O O O Si O Si O Si Si O O O Si Si O O O O O O O Hf O O Hf O Hf O Hf Hf O Hf O Hf Hf O O Hf O O O Hf O O O O O O Hf O O Hf O O Hf O O Hf O Hf O Hf O Hf Hf Hf O Hf O Hf O O O Hf O O O O O O O O O Hf O O Hf O O P O O O O La La P O La O O O O La O La O O La", "tags": "1110001110011001101110100001111000000010001001111010111100111110101110002211112111212211122112112221222112211121111121111221221112121211221111121111111111111111111111", "positions_angstrom": [[6.503, 10.406, 10.902], [9.775, 4.161, 10.308], [0.222, 5.346, 10.825], [5.177, 0.056, 6.923], [10.236, 8.836, 7.308], [8.065, 0.122, 8.622], [3.428, 3.137, 12.441], [2.612, 10.084, 10.183], [4.507, 2.709, 11.381], [1.141, 4.42, 7.702], [4.697, 5.555, 5.742], [0.131, 3.998, 13.316], [9.829, 0.506, 10.991], [2.021, 5.082, 5.337], [1.091, 3.98, 6.136], [3.081, 8.618, 12.29], [4.467, 8.757, 13.118], [6.965, 6.523, 6.885], [9.891, 9.449, 10.454], [4.788, 4.943, 9.51], [1.164, 6.075, 9.697], [5.476, 10.496, 8.485], [8.056, 6.776, 9.269], [4.266, 1.364, 6.523], [8.49, 2.088, 6.893], [3.159, 6.142, 5.868], [2.283, 10.496, 5.552], [6.702, 0.596, 9.427], [0.988, 4.856, 12.181], [1.401, 1.963, 10.406], [5.02, 6.338, 10.323], [9.384, 10.019, 6.512], [2.674, 8.983, 6.066], [4.204, 9.258, 6.643], [2.622, 1.268, 6.536], [8.585, 3.684, 6.549], [8.774, 4.814, 7.729], [2.877, 6.382, 7.455], [2.573, 1.114, 9.659], [6.706, 0.15, 6.316], [2.934, 7.616, 5.184], [1.292, 8.655, 6.897], [0.633, 8.756, 11.244], [8.154, 0.487, 7.044], [1.854, 2.555, 5.957], [8.528, 8.695, 10.943], [3.23, 4.628, 9.297], [4.112, 8.256, 14.574], [5.35, 3.916, 10.639], [9.471, 7.399, 7.116], [6.239, 0.5, 12.368], [7.084, 4.106, 5.958], [7.293, 6.189, 11.619], [0.569, 1.371, 11.667], [6.984, 2.149, 9.661], [5.592, 7.933, 12.326], [10.009, 3.853, 5.703], [5.543, 4.683, 8.105], [1.56, 0.344, 12.458], [9.768, 6.531, 11.358], [8.39, 7.093, 10.807], [5.214, 5.406, 13.0], [1.994, 9.528, 11.579], [2.164, 1.002, 8.095], [5.669, 6.402, 11.844], [2.068, 5.464, 8.518], [10.459, 2.472, 12.657], [3.974, 1.791, 10.144], [5.805, 2.061, 12.21], [8.352, 6.4, 7.748], [6.032, 5.204, 6.632], [10.206, 9.215, 8.889], [9.272, 3.297, 23.172], [1.766, 10.158, 22.553], [0.726, 8.997, 16.86], [4.554, 1.547, 21.268], [1.841, 7.238, 18.877], [3.071, 7.946, 21.096], [3.208, 8.558, 23.001], [7.171, 0.929, 18.431], [7.43, 4.518, 21.057], [9.662, 8.524, 15.55], [9.85, 8.641, 24.816], [5.639, 3.542, 21.639], [1.797, 1.563, 24.478], [2.978, 1.521, 22.815], [0.019, 8.474, 18.616], [4.895, 3.597, 19.71], [2.929, 3.207, 19.436], [4.026, 3.34, 22.967], [8.583, 1.378, 22.967], [0.472, 10.474, 20.864], [0.175, 8.379, 20.733], [6.707, 4.714, 23.712], [5.81, 0.038, 21.865], [2.251, 4.784, 20.79], [9.663, 6.991, 22.93], [7.109, 7.704, 24.743], [5.834, 6.578, 23.791], [4.867, 5.632, 21.911], [9.777, 10.133, 22.676], [1.401, 3.513, 22.678], [1.878, 8.609, 24.631], [6.843, 1.972, 22.151], [2.899, 4.519, 17.936], [0.523, 6.884, 24.391], [1.62, 6.773, 22.693], [9.689, 1.648, 21.192], [5.642, 7.289, 20.784], [1.738, 9.914, 19.329], [1.789, 4.988, 24.701], [3.348, 8.714, 19.185], [0.667, 3.281, 19.04], [7.688, 9.22, 14.942], [7.566, 9.616, 19.065], [1.869, 1.789, 20.918], [8.616, 5.201, 22.932], [7.261, 7.303, 19.532], [0.291, 3.288, 20.973], [9.335, 3.558, 16.46], [1.082, 6.573, 20.633], [2.92, 5.134, 22.992], [0.408, 3.346, 24.372], [7.468, 4.548, 18.066], [8.279, 8.501, 23.338], [9.792, 1.381, 24.66], [2.439, 8.541, 15.628], [4.555, 6.746, 19.202], [9.616, 10.277, 19.273], [7.276, 10.294, 23.336], [3.991, 6.138, 17.352], [9.813, 5.172, 24.713], [3.742, 8.266, 17.289], [5.293, 8.349, 22.554], [7.298, 6.904, 22.266], [8.732, 8.704, 17.566], [3.838, 6.724, 24.053], [4.204, 10.482, 23.239], [7.53, 9.64, 21.016], [10.028, 6.407, 18.894], [8.235, 5.575, 19.512], [9.936, 5.148, 21.107], [3.501, 1.698, 18.058], [0.584, 10.231, 24.266], [7.161, 1.251, 15.66], [1.467, 2.093, 16.629], [7.907, 0.241, 14.807], [2.929, 0.113, 16.087], [9.397, 6.562, 15.792], [7.627, 0.584, 13.273], [9.054, 4.381, 13.489], [3.496, 4.456, 14.255], [7.846, 5.013, 15.468], [2.901, 1.557, 16.564], [5.285, 5.115, 16.261], [5.894, 2.696, 17.62], [5.05, 10.272, 13.15], [2.483, 6.414, 15.967], [3.863, 2.472, 15.775], [1.077, 4.139, 14.613], [9.738, 1.553, 17.275], [5.226, 9.313, 19.986], [0.694, 4.936, 16.874], [9.432, 0.327, 15.158], [0.805, 8.426, 14.464], [7.912, 3.463, 11.229]]}, "structure_after_r2SCAN": {"cell_angstrom": [10.5, 10.5, 30.0], "elements": "O O Si Si Si O O O Si O O Si O O Si O Si O Si Si O O O O O Si O Si O O O O Si O Si Si O O Si O O O O Si O O O O O O Si O O Si O O O O O O Si O Si O Si Si O O O Si Si O O O O O O O Hf O O Hf O Hf O Hf Hf O Hf O Hf Hf O O Hf O O O Hf O O O O O O Hf O O Hf O O Hf O O Hf O Hf O Hf O Hf Hf Hf O Hf O Hf O O O Hf O O O O O O O O O Hf O O Hf O O P O O O O La La P O La O O O O La O La O O La", "tags": "1110001110011001101110100001111000000010001001111010111100111110101110002211112111212211122112112221222112211121111121111221221112121211221111121111111111111111111111", "positions_angstrom": [[6.456, 10.37, 10.887], [9.759, 4.16, 10.257], [0.193, 5.335, 10.806], [5.177, 0.056, 6.923], [10.236, 8.836, 7.308], [8.065, 0.122, 8.622], [3.359, 3.089, 12.366], [2.58, 10.069, 10.192], [4.48, 2.678, 11.344], [1.141, 4.42, 7.702], [4.697, 5.555, 5.742], [-0.004, 3.942, 13.266], [9.78, 0.477, 10.958], [2.021, 5.082, 5.337], [1.091, 3.98, 6.136], [3.005, 8.59, 12.303], [4.376, 8.71, 13.159], [6.965, 6.523, 6.885], [9.852, 9.421, 10.446], [4.775, 4.93, 9.51], [1.166, 6.069, 9.705], [5.476, 10.496, 8.485], [8.018, 6.762, 9.263], [4.266, 1.364, 6.523], [8.49, 2.088, 6.893], [3.159, 6.142, 5.868], [2.283, 10.496, 5.552], [6.694, 0.569, 9.425], [0.904, 4.824, 12.187], [1.362, 1.94, 10.391], [4.978, 6.302, 10.366], [9.384, 10.019, 6.512], [2.674, 8.983, 6.066], [4.204, 9.258, 6.643], [2.622, 1.268, 6.536], [8.585, 3.684, 6.549], [8.774, 4.814, 7.729], [2.877, 6.382, 7.455], [2.544, 1.095, 9.662], [6.706, 0.15, 6.316], [2.934, 7.616, 5.184], [1.292, 8.655, 6.897], [0.59, 8.729, 11.234], [8.154, 0.487, 7.044], [1.854, 2.555, 5.957], [8.483, 8.68, 10.931], [3.221, 4.609, 9.282], [3.976, 8.201, 14.602], [5.332, 3.879, 10.618], [9.471, 7.399, 7.116], [6.159, 0.451, 12.35], [7.084, 4.106, 5.958], [7.254, 6.19, 11.629], [0.509, 1.342, 11.632], [6.947, 2.121, 9.646], [5.504, 7.862, 12.401], [10.009, 3.853, 5.703], [5.543, 4.683, 8.105], [1.493, 0.327, 12.448], [9.73, 6.516, 11.327], [8.345, 7.078, 10.802], [5.22, 5.307, 13.035], [1.941, 9.51, 11.576], [2.164, 1.002, 8.095], [5.632, 6.344, 11.891], [2.068, 5.464, 8.518], [10.342, 2.436, 12.584], [3.958, 1.764, 10.104], [5.747, 2.018, 12.201], [8.352, 6.4, 7.748], [6.032, 5.204, 6.632], [10.206, 9.215, 8.889], [8.817, 2.997, 23.095], [1.311, 9.858, 22.477], [0.463, 8.622, 16.788], [4.092, 1.247, 21.204], [1.438, 6.938, 18.796], [2.571, 7.654, 21.036], [2.753, 8.258, 22.925], [6.651, 0.591, 18.43], [6.992, 4.242, 20.983], [9.457, 8.274, 15.431], [9.395, 8.341, 24.74], [5.211, 3.261, 21.599], [1.341, 1.263, 24.402], [2.522, 1.221, 22.739], [-0.367, 8.2, 18.521], [4.494, 3.302, 19.666], [2.534, 2.937, 19.372], [3.57, 3.04, 22.891], [8.128, 1.078, 22.891], [0.028, 10.18, 20.795], [-0.261, 8.091, 20.644], [6.252, 4.414, 23.636], [5.351, -0.268, 21.791], [1.807, 4.485, 20.712], [9.208, 6.691, 22.854], [6.654, 7.404, 24.666], [5.379, 6.278, 23.715], [4.432, 5.349, 21.85], [9.322, 9.832, 22.6], [0.946, 3.213, 22.602], [1.422, 8.309, 24.555], [6.4, 1.673, 22.064], [2.574, 4.268, 17.879], [0.068, 6.584, 24.315], [1.165, 6.473, 22.616], [9.256, 1.362, 21.123], [5.261, 7.015, 20.719], [1.3, 9.627, 19.261], [1.334, 4.688, 24.624], [2.921, 8.426, 19.146], [0.25, 2.995, 18.931], [7.51, 9.036, 14.781], [7.213, 9.312, 18.987], [1.431, 1.503, 20.835], [8.161, 4.901, 22.856], [6.849, 6.98, 19.405], [-0.134, 2.992, 20.876], [9.064, 3.401, 16.302], [0.65, 6.293, 20.552], [2.465, 4.834, 22.916], [-0.047, 3.046, 24.296], [7.147, 4.174, 18.0], [7.824, 8.201, 23.262], [9.337, 1.081, 24.583], [2.212, 8.328, 15.557], [4.14, 6.473, 19.18], [9.192, 10.008, 19.2], [6.821, 9.994, 23.259], [3.684, 5.882, 17.314], [9.358, 4.872, 24.636], [3.413, 8.017, 17.268], [4.838, 8.049, 22.478], [6.855, 6.607, 22.197], [8.39, 8.447, 17.453], [3.383, 6.424, 23.977], [3.749, 10.182, 23.163], [7.083, 9.25, 20.948], [9.627, 6.13, 18.828], [7.847, 5.264, 19.436], [9.497, 4.846, 21.027], [3.102, 1.44, 17.985], [0.129, 9.931, 24.189], [7.082, 1.013, 15.687], [1.135, 1.89, 16.498], [7.79, 0.045, 14.753], [2.577, -0.108, 15.996], [9.144, 6.328, 15.705], [7.539, 0.519, 13.26], [8.914, 4.311, 13.4], [3.328, 4.339, 14.218], [7.536, 4.812, 15.352], [2.558, 1.337, 16.474], [4.977, 4.864, 16.205], [5.51, 2.397, 17.59], [4.969, 10.227, 13.14], [2.285, 6.187, 15.854], [3.567, 2.23, 15.72], [0.912, 4.011, 14.578], [9.408, 1.421, 17.194], [4.744, 9.017, 19.988], [0.4, 4.765, 16.8], [9.306, 0.084, 15.113], [0.599, 8.189, 14.359], [7.896, 3.436, 11.173]]}, "run_times": ["melt and quench of 2 cells with the learned potential PET-MAD, 64 runs (166 atoms): 2,518 to 6,995 s each on 4 vCPUs (AMD EPYC, Intel Xeon).", "r²SCAN relaxation, 128 runs (166 atoms): 120 to 967 s each on 16 vCPUs (AMD EPYC, Intel Xeon).", "HSE06 single point, 4 runs (166 atoms): 465 to 1,938 s each on 16 vCPUs (AMD EPYC, Intel Xeon)."]}